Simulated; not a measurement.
{"formula": "MgPtSi2", "space_group": "P2_1/m", "property": "relaxed structure and formation energy", "method": {"name": "r²SCAN", "program": "dft", "known_error": "On alloys and other crystals with few anions or none in our tests, it missed measured formation enthalpies by 0.05 eV per atom and volumes by 1.5% on average. Its competing phases and elements may have used any of our builds. Put on one zero, their energies agreed within 0.13 meV per atom in nine of ten, but about one magnetic run in fifty ended in another state."}, "notes": ["A learned potential took the relaxation's first steps, and DFT finished it. No distortion of lower symmetry was looked for, except any that an order of spins or orbitals brings, so the crystal may be unstable against one.", "The values with spin–orbit coupling rest on a further run, with no atom moved. All the others leave it out.", "The hull is built from a list of measured and predicted phases of these elements, in the same method. Most of those were relaxed by a learned potential and then loosely by DFT, which in a few left the potential's cell as it was.", "In our tests the cohesive energies of 22 transition metals missed by 0.4 eV per atom on average, and a compound carries its elements' errors in proportion.", "The states at the Fermi level are averaged over about 0.1 eV.", "A label such as Si1 counts that element's sites, in the structure's order.", "The formation energy is relative to hcp Mg, fcc Pt and diamond Si.", "Our list of phases has no other structure of this formula, so none was compared."], "values": {"formation_energy_eV_per_atom": -0.474, "energy_above_hull_meV_per_atom": 106, "cohesive_energy_eV_per_atom": 4.66, "band_gap_eV": 0.0, "states_at_fermi_level_per_eV_per_atom": 0.28, "unenhanced_sommerfeld_coefficient_mJ_per_K2_per_mol_of_atoms": 0.65, "density_g_per_cm3": 6.86, "volume_Å3_per_atom": 16.67, "magnetic_order": "none", "formation_energy_with_spin_orbit_eV_per_atom": -0.47, "band_gap_with_spin_orbit_eV": 0.0, "states_at_fermi_level_with_spin_orbit_per_eV_per_atom": 0.28, "dimensions_of_bonding": 3, "is_polar": false, "nearest_neighbours_Å": {"Si–Si": 2.33, "Pt–Si": 2.37, "Mg–Si": 2.86}, "neighbours": {"Mg": "9 Si at 2.86 to 3.35 Å and 4 Pt (2 at 2.89 and 2 at 2.97 Å) [1 more Si at 3.62 Å]", "Pt": "5 Si at 2.37 to 2.47 Å and 4 Mg (2 at 2.89 and 2 at 2.97 Å)", "Si1": "2 Si at 2.33 Å, 1 Pt at 2.37 Å and 5 Mg (1 at 2.86, 2 at 2.96 and 2 at 3.03 Å) [1 more Mg at 3.62 Å]", "Si2": "4 Pt (2 at 2.44, 1 at 2.46 and 1 at 2.47 Å), 4 Si (2 at 2.70 and 2 at 2.73 Å) and 4 Mg (2 at 3.20, 1 at 3.29 and 1 at 3.35 Å)"}, "shortest_distances_of_other_pairs_Å": {"Mg–Mg": 3.75, "Pt–Pt": 3.75}, "lowest_mixture_of_other_formulas": [{"formula": "Mg4Pt4Si3", "space_group": "C2/c", "share_of_atoms": 0.688, "formation_energy_eV_per_atom": -0.844, "structure_is_by_analogy": true}, {"formula": "Si", "share_of_atoms": 0.312}], "energy_above_that_mixture_meV_per_atom": 106}, "structure": {"cell": {"a": 3.927, "b": 3.745, "c": 9.144, "beta": 97.38}, "sites": [["Mg", "2e", 0.149, 0.25, 0.2092], ["Pt", "2e", 0.299, 0.25, 0.6688], ["Si", "2e", 0.4072, 0.25, 0.9303], ["Si", "2e", 0.7491, 0.25, 0.5045]], "relaxed_in": "r²SCAN", "before_relaxation": {"source": "a calculated one from the Alexandria database", "space_group": "P2_1/m", "cell": {"a": 3.947, "b": 3.754, "c": 9.222, "beta": 97.05}, "sites": [["Mg", "2e", 0.1543, 0.25, 0.2114], ["Pt", "2e", 0.2971, 0.25, 0.6698], ["Si", "2e", 0.4019, 0.25, 0.9314], ["Si", "2e", 0.7497, 0.25, 0.5051]]}}, "notes_on_the_results": {"notes": ["No moments survive from a start with parallel spins."]}, "run_times": {"relaxation_and_ground_state": ["The learned potential PET-MAD, first guess at the structure, which DFT may not use (8 atoms): 16 s on 4 vCPUs (Intel Xeon).", "r²SCAN single point, 3 runs (8 atoms): from 4 s (240 k-points, light settings) to 7 s (240 k-points, spin-polarised, light settings) on 4 vCPUs (AMD EPYC), summing to 16 s.", "r²SCAN single point (8 atoms, 660 k-points): 8 s on 16 vCPUs (Intel Xeon).", "r²SCAN relaxation, 2 runs (8 atoms, 8 steps): 17 s (660 k-points) and 33 s (280 k-points) on 16 vCPUs (Intel Xeon).", "r²SCAN single point with band energies (8 atoms, 360 k-points, bands at 465 k-points): 9 s on 16 vCPUs (Intel Xeon).", "r²SCAN single point with density of states (8 atoms, 168 k-points, 1,344-point k-mesh for the density of states): 24 s on 16 vCPUs (Intel Xeon).", "r²SCAN+SOC single point with density of states (8 atoms, 168 k-points, 1,344-point k-mesh for the density of states): 26 s on 16 vCPUs (Intel Xeon).", "Together these used 33 vCPU-minutes."]}}